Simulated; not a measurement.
{"formula": "Y2TiSnO7", "space_group": "Imma", "property": "band gap under pressure", "method": {"name": "r²SCAN, from cells of slightly less and more volume with the shape and atoms relaxed, at 0 K", "program": "dft", "known_error": "In our tests of r²SCAN on nine mostly stiff crystals without moments, the gap's dE/d ln V was on average 1.0 eV from the measured one and its dE/dP 7 meV per GPa, though a soft crystal's error per GPa can be many times that."}, "notes": ["The slopes leave out spin–orbit coupling, which can change them.", "The remaining notes are on the crystal's structure and ground state.", "In a wide-gap oxide of Ti, V, Nb, Ta, Mo or W, the gap in r²SCAN is typically 0 to 15% below the measured edge of absorption, by our tests."], "caution": "Some of these results are doubtful; see the notes after them.", "structure": {"cell": {"a": 7.226, "b": 7.263, "c": 10.255}, "sites": [["Y", "4a", 0, 0, 0], ["Y", "4c", 0.25, 0.25, 0.25], ["Ti", "4b", 0, 0, 0.5], ["Sn", "4d", 0.25, 0.25, 0.75], ["O", "4e", 0, 0.25, 0.1265], ["O", "4e", 0, 0.25, 0.4303], ["O", "4e", 0, 0.25, 0.8435], ["O", "16j", 0.2039, 0.0354, 0.6246]], "relaxed_in": "r²SCAN", "starting_structure": "a calculated one from the Materials Project"}, "values": {"gap_slope_with_pressure_meV_per_GPa": 5.3, "gap_slope_with_log_volume_eV": -1.03, "least_direct_gap_slope_with_log_volume_eV": null, "hydrostatic_bulk_modulus_GPa": 193}, "ground_state": {"method": "r²SCAN", "program": "dft", "energy_above_hull_meV_per_atom": 10, "band_gap_eV": 3.39, "band_gap_with_spin_orbit_eV": 3.39, "magnetic_order": "none"}, "notes_on_the_results": {"notes": ["With 2% less and more volume (steps of 0.02 in ln V), and the shape and atoms relaxed, the pressure changes by +4.03 and −3.70 GPa, which is a bulk modulus of 193 GPa. Each 1% of volume changes a by 0.38%, b by 0.28% and c by 0.34%.", "The r²SCAN gap changes by +20 meV when squeezed and by −21 meV when stretched, so dE/d ln V is −1.03 eV and dE/dP is 5.3 meV per GPa.", "The least direct gap changes by +26 meV when squeezed and by −41 meV when stretched. Those make no single slope. The squeezed side alone gives a dE/d ln V of −1.30 eV and the stretched side −2.03, and neither counts as a result."]}, "run_times": {"this_property": ["r²SCAN relaxation in a fixed cell, 6 runs (22 atoms, 5×5×5 k-mesh): from 9 s to 15 s (both of those: 2 steps) on 16 vCPUs (AMD EPYC), summing to 77 s.", "r²SCAN single point with band energies, 3 runs (22 atoms, 48 k-points, bands at 39 k-points): 8 s each on 16 vCPUs (AMD EPYC), summing to 24 s.", "Together these used 27 vCPU-minutes."]}}